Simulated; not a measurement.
{"formula": "Zr2Co2Al", "space_group": "Cmmm", "property": "Bader charges", "method": {"name": "r²SCAN, with Bader's analysis of the density", "program": "our DFT code", "known_error": "In our tests on over 100 crystals, our DFT code's and VASP's mean charges of an element differed by 0.01 e in the median, and by about 0.3 e at most, in perchlorates, where our DFT code's match a calculation with all the electrons."}, "notes": ["A Bader charge is not an oxidation state: in a salt it's usually smaller, and in an alloy it also counts how the atoms share the space.", "Our own script averages the atoms' charges, and gives any maximum of the density on a bond between two like atoms of a non-metal or metalloid to those atoms.", "Electrons between the atoms, as in an electride, count as an atom's unless the density has a maximum there.", "The remaining notes are on the crystal's structure and ground state.", "r²SCAN puts the magnetic metals Cr, Fe and Co too low in energy beside many of their compounds, so one that has been made can seem unstable, most of all where that element is among its competing phases.", "r²SCAN can give a metal moments that are too large, or that the real one lacks, and can choose the wrong order."], "caution": "The crystal's structure or ground state is in some doubt; see the notes after the results.", "structure": {"cell": {"a": 4.01, "b": 13.008, "c": 3.183}, "sites": [["Zr", "4i", 0, 0.1422, 0], ["Co", "4j", 0, 0.3143, 0.5], ["Al", "2c", 0.5, 0, 0.5]], "relaxed_in": "r²SCAN", "starting_structure": "a guess, made by putting other elements into a structure that a learned potential had relaxed, and scaling its cell"}, "values": {"mean_charges_e": {"Zr": 1.35, "Co": -1.64, "Al": 0.58}, "mean_basin_volumes_Å3": {"Zr": 15.0, "Co": 18.5, "Al": 15.9}}, "ground_state": {"method": "r²SCAN", "program": "our DFT code", "energy_above_hull_meV_per_atom": 124, "magnetic_order": "antiferromagnetic"}, "notes_on_the_results": {"notes": ["The remaining notes are on the crystal's structure and ground state.", "Started from a learned potential's guess instead, DFT relaxes the crystal into another form, with space group Cmmm and 16.61 Å³ per atom, which is 21 meV per atom lower.", "Another structure of this formula, one from OQMD in space group Immm, lies 57 meV per atom below the crystal."]}, "run_times": {"this_property": ["Our DFT code, r²SCAN single point with Bader charges (10 atoms, 540 k-points, spin-polarised): 34 s on 16 vCPUs (Intel Xeon)."]}}